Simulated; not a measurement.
{"formula": "Mg3N2", "space_group": "Ia-3", "property": "point defect", "of": {"defect": "Si on N's site", "site": ["N", "8a", 0, 0, 0]}, "method": {"name": "r²SCAN supercell at one k-point, searched from several starting structures in PBEsol, corrected for its size, and set against HSE06's band edges", "program": "VASP 6.6.1, with our DFT code for the band edges and the permittivity, and pydefect 0.10.1 for the correction", "known_error": "Twenty-four acceptors' levels were 0.26 eV from measured ones on average, and mostly too deep; formation energies were 0.5 eV off for Schottky and Frenkel pairs, nearly all in halides, and a like calculation of neutral oxygen vacancies was 0.8 eV off."}, "notes": ["Aligned by the mean electrostatic potential, HSE06's valence-band top lies 0.60 eV below r²SCAN's, and its conduction-band bottom 0.06 eV below r²SCAN's, whose gap is 2.21 eV with the supercell's settings. Unless it is said below, a deep level stays put while those edges move, so its depth changes by that edge's shift.", "The remaining notes are on the crystal's structure and ground state.", "The gap in r²SCAN is typically 20 to 30% too narrow, by our tests."], "caution": "Some of these results are doubtful; see the notes after them.", "structure": {"cell": {"a": 9.932}, "sites": [["Mg", "48e", 0.0978, 0.139, 0.6323], ["N", "8a", 0, 0, 0], ["N", "24d", 0.2808, 0, 0.25]], "relaxed_in": "r²SCAN", "starting_structure": "a calculated one from the Materials Project"}, "values": {"host_band_gap_eV": 2.75, "stable_charges": [3, 1, 0, -1], "further_charges_may_be_stable": true, "transition_levels": [{"charges": "+3/+1", "above_valence_band_eV": 1.59, "below_conduction_band_eV": 1.16}, {"charges": "+1/0", "above_valence_band_eV": 1.61, "below_conduction_band_eV": 1.15}, {"charges": "0/-1", "above_valence_band_eV": 2.18, "below_conduction_band_eV": 0.58}], "formation_energy_with_fermi_level_at_valence_band_top_eV": {"+3": -0.29, "+2": 2.27, "+1": 2.89, "0": 4.5, "-1": 6.68}, "formation_energy_with_fermi_level_in_mid_gap_eV": null, "growth_for_these_energies": {"favours_the_defect": "most", "chemical_potentials_from_elements_at_0_K_eV": {"Si": -0.87, "N": -2.31}, "in_equilibrium_with": ["elemental Mg", "solid MgSiN₂ from the Materials Project"]}, "unpaired_electrons": {"+3": 0, "+1": 2, "0": 1, "-1": 0}, "capture_of_a_carrier": {"charge_before": -1, "captures": "hole", "zero_phonon_line_eV": 2.18, "relaxation_energy_eV": 0.49, "mean_phonon_energy_meV": 61, "huang_rhys_factor": 8.0, "classical_barrier_to_nonradiative_capture_eV": 1.47, "emission_peak_if_radiative_eV": 1.69, "emission_width_at_300_K_eV": 0.45}}, "ground_state": {"method": "r²SCAN", "program": "our DFT code", "energy_above_hull_meV_per_atom": 0, "magnetic_order": "none"}, "notes_on_the_results": {"notes": ["Charges from +3 to −1 were calculated, in a supercell of 80 atoms whose images lie 9.9 Å apart. There, at one mean-value k-point, away from Γ, VASP relaxed 17 defect structures with PBEsol, and then, with r²SCAN, the best at each charge that the defect held. A relaxation stops, often at its first step in the second functional, once it is predicted to gain under 4 meV more in the first or 8 meV in the second, and that gain is counted. One that runs out of steps may have up to 50 meV left. The size correction (after Kumagai and Oba) uses a static permittivity of 9.7. Of two sites it is on the one that is lowest at a charge of −1, by 0.44 eV in PBEsol. Its other charges were started only there, and on another site its levels may differ.", "The level (+3/+1) takes more than one electron at once (negative U), and there the charge +2 lies 0.96 eV higher.", "At a charge of −1, it has 6 Mg at 2.39 Å, where N had 6 Mg at 2.14 Å. At a charge of 0, with one unpaired electron and 38% of the atoms' spin on one Si, it has 6 Mg at 2.43 to 2.46 Å, where N had 6 Mg at 2.14 Å. At a charge of +1, with two unpaired electrons and 37% of the atoms' spin on one Si, it has 6 Mg at 2.49 Å, where N had 6 Mg at 2.14 Å. At a charge of +3, it has 3 N at 1.83 to 2.06 Å, where N had 6 Mg at 2.14 Å, and lies 2.1 Å off the site, and one Mg atom has moved 2.3 Å away from the defect's site.", "At a charge of −1 the defect can capture a hole from the valence-band top, which frees 2.18 eV. The atoms then move, by 1.5 amu^½ Å in mass-weighted distance, and give 0.49 eV to phonons, so the emission peaks at 1.69 eV. Of that relaxation, 0.19 eV is the correction for the cell's size, mostly for the ions' polarisation beyond it. The motion and its forces are only those within the cell. By the forces that set off that motion, the phonons' mean energy is 61 meV, and so the Huang–Rhys factor is 8.0. That makes the band 0.41 eV wide at half its height in the cold, and 0.45 eV at 300 K. The two states' parabolas cross 1.5 eV up, which is the classical barrier to capture without light. Any error in HSE06's gap passes into these energies. Stiff modes rule the phonons' mean energy, so the Huang–Rhys factor is a lower bound. In our tests in GaN, this method's emission peaks were 0.15 to 0.9 eV too low.", "Not every starting structure settled in the search for a distortion that traps an electron at a charge of +3, so a lower state at a charge of +2 may have been missed.", "These numbers aren't settled, and are only for information. In mid-gap the formation energy came out at 3.85 eV.", "N₂ is taken as no richer than at 1000 K and 1 bar, and all else is at 0 K. With the Fermi level less than 0.10 eV above the valence-band top its energy is below zero, so it would form until it had pushed the Fermi level back.", "The size correction reaches 1.8 eV, so the energy at a charge of +3 is less sure. No charge more positive than +3 was calculated, though it may reach one, so a level may be missing, and the formation energy too high. Each charge's spin was chosen in PBEsol, at a k-point that splits degenerate levels, so a higher one may be the true one. At a charge of +3 it has moved so far that it is really an interstitial beside a vacancy. Only the nearest neighbours are listed, so longer bonds may be left out. HSE06 often makes so wide a gap too narrow, by a few tenths of an eV or, in the widest, by over 2 eV, so levels may lie further from one edge or both than is given, and one just inside the true gap may be missed. The edges' error also passes into the formation energies of charged states, and of those with a shallow or localised carrier."]}, "run_times": {"this_property": ["Our DFT code, r²SCAN single point (40 atoms, 3×3×3 k-mesh): 6 s on 4 vCPUs (Intel Xeon).", "Our DFT code, HSE06 single point with band energies (40 atoms, 3×3×3 k-mesh, bands at 1 k-point): 51 s on 16 vCPUs (AMD EPYC).", "Our DFT code, r²SCAN single point with band energies (40 atoms, 32 k-points, bands at 4 k-points): 11 s on 4 vCPUs (Intel Xeon).", "Our DFT code, r²SCAN DFPT Γ-point phonons, permittivity and Born charges with their ground state (40 atoms, 32 k-points, 32-point k-mesh for the density and further k-points of its own for the field's response): 98 s on 16 vCPUs (AMD EPYC).", "pydefect, finite-size charge corrections, 20 runs: 2 to 4 s each on 4 vCPUs (AMD EPYC), summing to 53 s.", "Its runs, timed or not, include those on the perfect crystal, and any on an element, but not those behind its hull of competing phases."]}}